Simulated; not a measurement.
{"material": "amorphous C₅₈Si₄₂ at 2.582 g/cm³", "nominal_atomic_percent": {"C": 58.0, "Si": 42.0}, "how_its_cells_were_made": "Learned potentials (NEPs) cooled 6 melts of about 100 atoms (starting temperature 3600 to 4100 K) at 7.9 to 9 K/ps, at the stated density. Of several coolings of each, the amorphous one of lowest energy was annealed by the learned potential PET-MAD. The amorphous ones were 6 from the NEP fitted to PBEsol. VASP, in r²SCAN+rVV10 without spin, then relaxed each glass's atoms at 0 K. Springs hindered gas molecules from forming while it was hot. The density is an input. So fast a quench leaves far more dangling bonds than a real film has, and the composition may really crystallise or unmix.", "cell": "Number 5 of 6. One cell's values scatter about the glass's.", "atoms_in_the_cell": {"C": 58, "Si": 42}, "structure": {"method": "A learned potential's quench, last relaxed in r²SCAN+rVV10 by our DFT code.", "cubic_cell_side_angstrom": 10.646, "positions_angstrom": {"C": [[1.55, 0.41, 6.22], [4.2, 10.21, 4.97], [8.25, 2.08, 7.59], [9.99, 5.06, 7.39], [1.97, 6.64, 10.23], [3.23, 2.89, 4.44], [2.98, 7.32, 0.64], [6.3, 7.41, 7.61], [5.94, 10.62, 7.32], [3.85, 5.17, 8.15], [0.1, 0.22, 2.91], [2.72, 9.53, 1.86], [3.96, 0.29, 10.56], [8.47, 5.35, 0.72], [3.02, 8.02, 5.74], [2.47, 4.11, 5.18], [0.74, 5.7, 2.39], [9.8, 7.95, 10.38], [3.24, 9.74, 0.44], [8.57, 2.37, 2.64], [8.35, 9.8, 5.95], [7.11, 4.51, 3.14], [8.57, 10.25, 9.05], [1.06, 0.42, 10.33], [1.54, 2.86, 7.98], [3.82, 8.5, 9.03], [10.28, 5.08, 3.22], [9.71, 2.04, 8.17], [3.96, 8.43, 10.61], [4.17, 5.16, 2.93], [5.57, 2.49, 9.39], [5.39, 5.0, 5.63], [7.36, 9.83, 4.74], [5.6, 8.47, 2.64], [2.0, 8.16, 1.62], [2.65, 3.95, 1.01], [10.61, 5.45, 6.24], [10.12, 2.55, 5.26], [5.23, 2.59, 2.05], [3.81, 9.19, 6.11], [0.22, 7.85, 4.32], [7.08, 7.67, 10.63], [6.51, 2.05, 4.96], [2.8, 9.75, 8.84], [4.07, 2.28, 6.78], [7.0, 4.91, 8.57], [2.01, 7.66, 6.86], [3.57, 0.42, 9.16], [10.5, 4.5, 10.12], [7.76, 7.48, 7.92], [1.9, 9.71, 10.07], [3.12, 7.5, 4.38], [8.79, 10.36, 4.6], [5.23, 5.15, 0.34], [8.76, 8.07, 2.62], [7.93, 6.86, 4.92], [9.3, 5.18, 10.15], [3.19, 3.05, 10.55]], "Si": [[5.64, 8.29, 0.88], [3.07, 1.17, 5.47], [2.19, 1.85, 9.47], [8.19, 2.94, 5.79], [5.97, 0.24, 5.37], [4.85, 1.29, 8.09], [5.58, 5.64, 7.42], [1.17, 5.08, 0.64], [7.13, 5.15, 4.89], [0.91, 8.13, 10.62], [8.64, 7.96, 6.34], [7.17, 8.27, 3.65], [6.83, 2.53, 3.16], [6.82, 5.79, 10.39], [2.91, 3.74, 7.1], [9.59, 1.34, 3.81], [8.36, 8.51, 9.45], [8.63, 5.81, 8.41], [3.52, 3.39, 2.67], [8.66, 7.31, 0.99], [1.53, 7.21, 3.18], [2.84, 6.83, 8.53], [1.24, 0.11, 1.64], [7.09, 3.1, 8.67], [2.2, 9.64, 7.09], [0.45, 4.2, 4.89], [4.0, 9.06, 3.39], [3.7, 5.69, 1.26], [8.78, 4.2, 2.3], [4.45, 4.08, 9.62], [3.79, 5.6, 4.62], [9.96, 0.61, 9.4], [5.15, 8.89, 7.61], [0.44, 1.76, 6.76], [4.74, 1.93, 0.41], [5.67, 4.48, 2.07], [7.78, 0.2, 7.52], [0.3, 7.3, 6.09], [5.02, 3.1, 5.42], [9.43, 6.74, 3.78], [10.63, 3.66, 8.49], [9.96, 9.32, 3.53]]}}, "density": {"method": "It's an input.", "g_per_cm3": 2.58}, "pressure": {"method": "The static pressure at that density, in r²SCAN+rVV10 by our DFT code.", "known_error": "It was within 1.5 GPa of VASP's in 19 films. It depends on the quench, and isn't a prediction of a deposited film's stress.", "gpa": -7.0}, "thermal_conductivity": {"method": "Calculated by the harmonic theory of Allen and Feldman, in r²SCAN+rVV10 without spin, by our plane-wave PAW DFT code. That relaxed the cell's atoms again at its volume, to 0.003 eV/Å, and found its force constants by perturbation theory, at 500 eV and the k-point (¼, ¼, ¼). They were interpolated to 4×4×4 wavevectors. The long-ranged forces of the Born charges are left out in this cell, where the filled and empty levels at that k-point, which may be a defect's, lie within 0.5 eV, and the levels there are smeared by 0.05 eV. A mode's diffusivity sums its couplings to the others by the heat flux, and we gave that sum's delta function a Gaussian's standard deviation of 1.8 meV, which is four spacings of the lower half of the modes. The modes have Bose–Einstein statistics, and the structure is frozen at every temperature. Anharmonicity, the long free paths of sound waves, any electrons' heat and a film's interfaces are left out.", "known_error": "It failed its check, and can read far too low. For 17 films of silicon nitride, silicon and carbon at room temperature, it gave a median 0.7 of the measured value, and 0.4 to 1.0 for eight in ten. It told them apart no better than one constant does. Hydrogenated silicon came out at a third of the measured value, and a bulk diamond-like carbon at under a tenth. Three carbon films read 0.8 to 1.5 at room temperature, and 0.4 to 0.9 at 100 K.", "cautions": ["Some of these results are doubtful; see the notes after them."], "at_300_k_w_per_m_k": 1.2, "along_x_y_and_z_at_300_k_w_per_m_k": [1.23, 1.16, 1.21], "by_temperature_w_per_m_k": {"100 K": 0.494, "150 K": 0.776, "200 K": 0.975, "250 K": 1.11, "300 K": 1.2, "400 K": 1.31, "500 K": 1.37, "600 K": 1.41}, "notes_on_the_results": {"cautions": ["In this cell, halving or doubling the Gaussian changes the value at 300 K by 13%.", "In this cell, halving or doubling the Gaussian changes the value at 100 K by 28%."]}}, "run_times": ["r²SCAN+rVV10 relaxation, perturbation theory and Allen–Feldman sums in our DFT code (100 atoms): 437 s on 16 vCPUs (AMD EPYC)."]}